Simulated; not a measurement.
{"material": "Fe(110) on N-ended Ta₂N(11−21) (ε-Fe₂N structure)", "family": "metal films on ceramics with which they would react", "design": {"metal": "Fe(110)", "substrate": "Ta2N(11-21):N"}, "interface": "Fe(110) on N-ended Ta₂N(11−21) (ε-Fe₂N structure)", "metal_structure": "bcc", "model": "A clean film on a clean face, at 0 K. It is strained to a common cell with at least six of its atoms to a layer, and never to a smaller one or a multiple of that, even where the two lattices match, so it usually meets the face at many different sites. The work of adhesion is the work to part them, or twice the metal's surface energy if that is less. The contact angle follows from it by the Young–Dupré equation.", "method": "r²SCAN+rVV10 with PAW at 450 eV, in the DFT code. The learned potential PET-MAD searched for the face's reconstruction and the film's placing, and DFT relaxed the lowest that it found, with the ceramic's lower half held and the film's outer layers rigid. There is no dipole correction. Each material's crystal and surface energy, and an insulator's band edges, were calculated once beforehand, and aren't among this design's timed runs.", "check_against_measurements": {"summary": "This method failed its check. On 45 pairs that would react, changes in the work of adhesion were 1.3 J/m² from those of liquid drops, mostly read at second hand, where 0.45 was allowed and predicting none gives 0.94. Under half of the large changes had the right sign. The drops' works were divided by 0.78, for temperature. A real drop lies on the products of its reaction, while this film lies on the unreacted crystal. The angle was not scored, and the height and any barrier are unchecked.", "properties": {}}, "warnings": ["This face's ending names its highest atoms, or an ionic crystal's highest cation, which needn't make up its whole outer plane.", "PET-MAD has no spin and distorts iron films, so this placing is little better than random. A defect left in the film can lower the work by about 0.25 J/m².", "The pair was screened for reactions by a potential with no spin, which can miss this metal's."], "work_of_adhesion_J_per_m2": 3.29, "work_to_part_J_per_m2": 3.29, "work_to_part_before_sides_relax_J_per_m2": 3.75, "work_to_part_by_PET_MAD_J_per_m2": 3.76, "given_back_as_sides_relax_J_per_m2": {"film": 0.13, "ceramic": 0.32}, "contact_angle_degrees": 81, "metal_surface_energy_J_per_m2": 2.84, "ceramic_surface_energy_mean_of_both_faces_J_per_m2": 2.89, "first_layer_above_highest_ceramic_atom_angstrom": 1.34, "first_layer_to_nearest_ceramic_atom": {"Fe–Ta": {"least_angstrom": 2.54, "mean_angstrom": 2.75, "film_atoms": 17, "film_atoms_near_the_least": 14, "near_means_within_angstrom": 0.35}, "Fe–N": {"least_angstrom": 1.85, "mean_angstrom": 2.26, "film_atoms": 17, "film_atoms_near_the_least": 7, "near_means_within_angstrom": 0.35}}, "in_the_top_angstrom_of_a_cell_of_the_bare_face": "4 N and 3 Ta", "area_angstrom2": 102.1, "film_principal_strains": [0.0404, 0.0019], "angle_as_laid_between_film_shortest_in_plane_bond_and_face_shortest_repeat_degrees": 9.6, "k_mesh": [4, 2, 1], "crystals": ["Ta₂N is indexed in P-31m, with a = 5.279 Å, c = 4.921 Å, as DFT relaxed it. It started from the Materials Project's entry mp-1079438, which PET-MAD relaxed first."], "structure_relaxed_by_PET_MAD": {"cell_angstrom": [[7.217, 0.0, 0.0], [2.849, 14.149, 0.0], [0.0, 0.0, 26.056]], "elements": ["Ta", "Ta", "Ta", "Ta", "Ta", "Ta", "N", "N", "Ta", "Ta", "Ta", "Ta", "Ta", "Ta", "N", "N", "N", "N", "Ta", "Ta", "Ta", "Ta", "Ta", "Ta", "N", "N", "Ta", "Ta", "Ta", "Ta", "Ta", "Ta", "N", "N", "N", "N", "Ta", "Ta", "Ta", "Ta", "Ta", "Ta", "N", "N", "Ta", "Ta", "Ta", "Ta", "Ta", "Ta", "N", "N", "N", "N", "Ta", "Ta", "Ta", "Ta", "Ta", "Ta", "N", "N", "Ta", "Ta", "Ta", "Ta", "Ta", "Ta", "N", "N", "N", "N", "Fe", "Fe", "Fe", "Fe", "Fe", "Fe", "Fe", "Fe", "Fe", "Fe", "Fe", "Fe", "Fe", "Fe", "Fe", "Fe", "Fe", "Fe", "Fe", "Fe", "Fe", "Fe", "Fe", "Fe", "Fe", "Fe", "Fe", "Fe", "Fe", "Fe", "Fe", "Fe", "Fe", "Fe", "Fe", "Fe", "Fe", "Fe", "Fe", "Fe", "Fe", "Fe", "Fe", "Fe", "Fe", "Fe", "Fe", "Fe", "Fe", "Fe", "Fe", "Fe", "Fe", "Fe", "Fe", "Fe", "Fe", "Fe", "Fe", "Fe", "Fe", "Fe", "Fe", "Fe", "Fe", "Fe", "Fe", "Fe"], "positions_angstrom": [[5.106, 4.09, 5.674], [6.53, 11.165, 5.674], [3.019, 6.564, 5.656], [4.444, 13.639, 5.656], [6.937, 1.785, 5.663], [8.361, 8.86, 5.663], [1.862, 1.575, 5.519], [3.287, 8.65, 5.519], [2.045, 3.654, 5.948], [3.469, 10.729, 5.948], [3.994, 1.327, 5.938], [5.418, 8.402, 5.938], [7.42, 6.055, 5.875], [8.844, 13.13, 5.875], [7.181, 3.943, 5.5], [8.605, 11.017, 5.5], [3.555, 4.91, 6.831], [4.979, 11.984, 6.831], [1.729, 1.43, 7.822], [3.154, 8.504, 7.822], [7.042, 3.779, 7.852], [8.466, 10.854, 7.852], [5.095, 6.152, 7.803], [6.52, 13.227, 7.803], [7.208, 5.921, 7.96], [8.632, 12.996, 7.96], [5.968, 0.986, 8.215], [7.393, 8.061, 8.215], [2.098, 5.686, 8.199], [3.522, 12.761, 8.199], [4.06, 3.332, 8.212], [5.484, 10.407, 8.212], [3.608, 6.893, 9.187], [5.033, 13.968, 9.187], [7.47, 2.177, 9.187], [8.894, 9.252, 9.187], [7.074, 5.814, 10.145], [8.428, 12.822, 10.138], [3.654, 1.09, 10.156], [5.088, 8.148, 10.212], [1.697, 3.407, 10.196], [3.157, 10.448, 10.164], [3.832, 3.193, 10.388], [5.277, 10.246, 10.385], [4.101, 5.296, 10.526], [5.516, 12.335, 10.5], [5.97, 2.898, 10.583], [7.41, 9.957, 10.56], [0.642, 0.539, 10.448], [2.095, 7.599, 10.555], [7.692, 4.183, 13.81], [9.106, 11.365, 13.675], [5.632, 6.596, 11.543], [6.983, 13.634, 11.475], [3.573, 2.973, 12.552], [5.107, 10.06, 12.551], [1.8, 5.348, 12.798], [3.121, 12.416, 12.469], [5.662, 0.563, 12.606], [7.16, 7.68, 12.634], [0.515, 0.354, 12.495], [2.031, 7.463, 12.747], [0.719, 2.392, 12.838], [2.25, 9.568, 12.812], [2.517, 0.096, 12.812], [4.067, 7.186, 13.001], [6.004, 4.855, 12.754], [7.316, 11.988, 12.904], [4.003, 1.294, 13.598], [5.57, 8.453, 13.805], [3.877, 5.08, 12.688], [5.167, 12.126, 12.757], [7.394, 5.744, 14.841], [8.861, 7.988, 14.838], [9.29, 10.364, 15.238], [9.156, 12.895, 14.784], [9.404, 15.303, 15.232], [9.258, 17.67, 14.978], [12.868, 6.988, 15.003], [11.442, 9.24, 14.901], [12.052, 12.431, 14.754], [11.855, 14.807, 15.282], [12.109, 17.704, 14.85], [9.523, 5.809, 15.725], [6.816, 9.466, 14.763], [7.101, 11.714, 15.426], [14.184, 14.045, 14.85], [14.406, 16.599, 14.968], [14.289, 18.916, 14.639], [5.735, 4.985, 16.654], [7.812, 6.973, 16.841], [8.009, 9.289, 16.736], [8.657, 11.923, 16.88], [8.254, 14.178, 16.773], [8.455, 16.746, 16.864], [11.243, 6.431, 16.628], [10.331, 8.762, 16.891], [10.913, 11.081, 16.627], [10.605, 13.473, 16.604], [10.889, 16.251, 16.742], [10.897, 18.577, 16.785], [12.754, 8.263, 16.842], [13.08, 10.511, 16.792], [12.959, 13.095, 16.817], [13.431, 15.466, 16.764], [13.512, 17.918, 16.712], [6.641, 6.574, 18.537], [9.099, 8.238, 18.537], [9.177, 10.735, 18.537], [9.255, 13.232, 18.537], [9.333, 15.729, 18.537], [9.412, 18.226, 18.537], [11.478, 7.406, 18.537], [11.556, 9.903, 18.537], [11.635, 12.4, 18.537], [11.713, 14.897, 18.537], [11.791, 17.394, 18.537], [9.02, 5.741, 18.537], [6.719, 9.071, 18.537], [6.798, 11.568, 18.537], [14.092, 14.065, 18.537], [14.171, 16.562, 18.537], [14.249, 19.058, 18.537], [5.412, 5.741, 20.556], [7.87, 7.406, 20.556], [7.948, 9.903, 20.556], [8.026, 12.4, 20.556], [8.105, 14.897, 20.556], [8.183, 17.394, 20.556], [10.249, 6.574, 20.556], [10.328, 9.071, 20.556], [10.406, 11.568, 20.556], [10.484, 14.065, 20.556], [10.562, 16.562, 20.556], [10.64, 19.058, 20.556], [12.707, 8.238, 20.556], [12.785, 10.735, 20.556], [12.864, 13.232, 20.556], [12.942, 15.729, 20.556], [13.02, 18.226, 20.556]]}, "structure_relaxed_by_DFT": {"cell_angstrom": [[7.217, 0.0, 0.0], [2.849, 14.149, 0.0], [0.0, 0.0, 26.056]], "elements": ["Ta", "Ta", "Ta", "Ta", "Ta", "Ta", "N", "N", "Ta", "Ta", "Ta", "Ta", "Ta", "Ta", "N", "N", "N", "N", "Ta", "Ta", "Ta", "Ta", "Ta", "Ta", "N", "N", "Ta", "Ta", "Ta", "Ta", "Ta", "Ta", "N", "N", "N", "N", "Ta", "Ta", "Ta", "Ta", "Ta", "Ta", "N", "N", "Ta", "Ta", "Ta", "Ta", "Ta", "Ta", "N", "N", "N", "N", "Ta", "Ta", "Ta", "Ta", "Ta", "Ta", "N", "N", "Ta", "Ta", "Ta", "Ta", "Ta", "Ta", "N", "N", "N", "N", "Fe", "Fe", "Fe", "Fe", "Fe", "Fe", "Fe", "Fe", "Fe", "Fe", "Fe", "Fe", "Fe", "Fe", "Fe", "Fe", "Fe", "Fe", "Fe", "Fe", "Fe", "Fe", "Fe", "Fe", "Fe", "Fe", "Fe", "Fe", "Fe", "Fe", "Fe", "Fe", "Fe", "Fe", "Fe", "Fe", "Fe", "Fe", "Fe", "Fe", "Fe", "Fe", "Fe", "Fe", "Fe", "Fe", "Fe", "Fe", "Fe", "Fe", "Fe", "Fe", "Fe", "Fe", "Fe", "Fe", "Fe", "Fe", "Fe", "Fe", "Fe", "Fe", "Fe", "Fe", "Fe", "Fe", "Fe", "Fe"], "positions_angstrom": [[5.106, 4.09, 5.674], [6.53, 11.165, 5.674], [3.019, 6.564, 5.656], [4.444, 13.639, 5.656], [6.937, 1.785, 5.663], [8.361, 8.86, 5.663], [1.862, 1.575, 5.519], [3.287, 8.65, 5.519], [2.045, 3.654, 5.948], [3.469, 10.729, 5.948], [3.994, 1.327, 5.938], [5.418, 8.402, 5.938], [7.42, 6.055, 5.875], [8.844, 13.13, 5.875], [7.181, 3.943, 5.5], [8.605, 11.017, 5.5], [3.555, 4.91, 6.831], [4.979, 11.984, 6.831], [1.729, 1.43, 7.822], [3.154, 8.504, 7.822], [7.042, 3.779, 7.852], [8.466, 10.854, 7.852], [5.095, 6.152, 7.803], [6.52, 13.227, 7.803], [7.208, 5.921, 7.96], [8.632, 12.996, 7.96], [5.968, 0.986, 8.215], [7.393, 8.061, 8.215], [2.098, 5.686, 8.199], [3.522, 12.761, 8.199], [4.06, 3.332, 8.212], [5.484, 10.407, 8.212], [3.608, 6.893, 9.187], [5.033, 13.968, 9.187], [7.47, 2.177, 9.187], [8.894, 9.252, 9.187], [7.06, 5.784, 10.133], [8.456, 12.859, 10.121], [3.664, 1.091, 10.162], [5.093, 8.159, 10.187], [1.725, 3.39, 10.195], [3.154, 10.474, 10.17], [3.842, 3.188, 10.424], [5.263, 10.258, 10.414], [4.118, 5.278, 10.508], [5.5, 12.361, 10.504], [5.977, 2.899, 10.584], [7.395, 9.974, 10.571], [0.661, 0.546, 10.502], [2.113, 7.62, 10.518], [7.76, 4.31, 13.819], [8.994, 11.322, 13.781], [5.653, 6.578, 11.49], [7.003, 13.656, 11.443], [3.67, 2.974, 12.612], [5.143, 10.059, 12.595], [1.78, 5.397, 12.635], [3.146, 12.426, 12.61], [5.671, 0.59, 12.538], [7.13, 7.7, 12.539], [0.547, 0.369, 12.619], [2.049, 7.484, 12.68], [0.735, 2.479, 12.795], [2.224, 9.582, 12.765], [2.591, 0.139, 12.828], [4.098, 7.209, 12.849], [6.018, 4.867, 12.77], [7.381, 11.983, 12.754], [4.094, 1.262, 13.652], [5.591, 8.384, 13.787], [3.865, 5.093, 12.662], [5.204, 12.168, 12.697], [6.97, 6.146, 15.075], [9.328, 7.744, 14.963], [9.493, 10.248, 15.31], [9.45, 12.804, 15.12], [9.653, 15.332, 15.15], [9.64, 17.773, 15.277], [11.884, 7.026, 15.312], [11.739, 9.475, 15.118], [12.101, 12.006, 14.89], [11.917, 14.491, 15.338], [12.135, 16.964, 15.13], [9.251, 5.241, 15.271], [6.995, 8.699, 15.132], [7.171, 11.166, 15.218], [14.362, 13.773, 15.063], [14.588, 16.276, 15.233], [14.524, 18.703, 15.068], [5.705, 5.348, 17.138], [8.166, 6.999, 17.099], [8.226, 9.471, 17.161], [8.346, 12.028, 17.157], [8.398, 14.509, 17.118], [8.476, 17.009, 17.203], [10.545, 6.178, 17.134], [10.602, 8.664, 17.122], [10.761, 11.185, 17.106], [10.748, 13.644, 17.149], [10.852, 16.165, 17.149], [10.921, 18.654, 17.198], [13.035, 7.872, 17.181], [13.08, 10.363, 17.114], [13.164, 12.847, 17.096], [13.26, 15.354, 17.164], [13.325, 17.834, 17.126], [6.94, 6.186, 19.124], [9.398, 7.85, 19.124], [9.476, 10.347, 19.124], [9.554, 12.844, 19.124], [9.633, 15.341, 19.124], [9.711, 17.838, 19.124], [11.778, 7.018, 19.124], [11.856, 9.515, 19.124], [11.934, 12.012, 19.124], [12.012, 14.509, 19.124], [12.09, 17.006, 19.124], [9.32, 5.353, 19.124], [7.019, 8.682, 19.124], [7.097, 11.179, 19.124], [14.392, 13.676, 19.124], [14.47, 16.173, 19.124], [14.548, 18.67, 19.124], [5.712, 5.353, 21.143], [8.169, 7.018, 21.143], [8.247, 9.515, 21.143], [8.326, 12.012, 21.143], [8.404, 14.509, 21.143], [8.482, 17.006, 21.143], [10.549, 6.186, 21.143], [10.627, 8.682, 21.143], [10.705, 11.179, 21.143], [10.783, 13.676, 21.143], [10.862, 16.173, 21.143], [10.94, 18.67, 21.143], [13.006, 7.85, 21.143], [13.085, 10.347, 21.143], [13.163, 12.844, 21.143], [13.241, 15.341, 21.143], [13.319, 17.838, 21.143]]}, "notes_on_the_results": {"warnings": ["The ceramic's top, from which the height is taken, is at its highest N, and 0.22 Å above the bare face's. Of the atoms in its outer 1 Å, 3 of 8 N have risen by 0.18 to 0.22 Å, 2 of 9 Ta have risen by 0.11 to 0.12 Å and 4 of 8 N have sunk by 0.15 to 0.21 Å. The rest have kept their heights within 0.1 Å.", "By PET-MAD's energies of known phases, these two would react, by 0.07 eV an atom. This is their contact before any new phase has grown."]}, "run_times": ["search of a film's placings with PET-MAD (140 atoms): 309 s on 16 vCPUs (AMD EPYC).", "r²SCAN+rVV10 relaxation of a slab (140 atoms): 2,696 s on 60 vCPUs (AMD EPYC).", "r²SCAN+rVV10 relaxation of a slab, 4 runs (68 to 72 atoms): 72 to 1,048 s each on 16 vCPUs (AMD EPYC, Intel Xeon)."]}